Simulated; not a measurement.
{"formula": "MgCu4Ag", "space_group": "F-43m", "property": "orbital make-up of the electronic states", "method": {"name": "r²SCAN, with Löwdin's projections of the states", "program": "our DFT code", "known_error": "In our tests on 61 crystals, our DFT code and VASP agreed within 0.05 eV on a centre and 1 point on a share nine times in ten, but another choice of orbitals often changes a share by 10 to 60% of itself, and typically moves a centre by 0.1 eV, or by 0.3 for an early metal's d and 0.7 for a metal's p."}, "notes": ["Our DFT code projects the states on free atoms' orbitals, made orthogonal by Löwdin's method, and our own script averages over energy, so counts and shares are approximate.", "A shell's centre is the mean energy of the middle 80% of its filled states, over all its element's atoms, and its marks are the means around their 10% and 90% points. Its count includes its share of the bonds, so a formally empty shell has one too.", "Energies are from the Fermi level, and states are counted down to −12 eV. A shell may have gaps between its marks, so its centre is a mean and needn't be a level. Weight in a distant band can pull a mark far out, and the centre too.", "Densities of states are of both spins, and are converged to about 5%, except beside narrow peaks and in dips. Those at the Fermi level are averaged over about 0.1 eV, so beside a steep edge they take in its tail."], "caution": "Some of these results are doubtful; see the notes after them.", "values": {"filled_shells": {"Cu 3d": {"electrons_per_atom": 9.8, "centre_eV": -3.03, "lower_mark_eV": -4.4, "upper_mark_eV": -2.0}, "Ag 4d": {"electrons_per_atom": 9.9, "centre_eV": -5.13, "lower_mark_eV": -5.9, "upper_mark_eV": -3.2}}, "states_at_the_fermi_level_per_eV_per_atom": 0.32, "mean_states_per_eV_per_atom_in_ranges_from_the_fermi_level": {"−1.5 to 0 eV": 0.33, "−0.3 to 0 eV": 0.32, "0 to 0.3 eV": 0.29, "0 to 1.5 eV": 0.32}, "shares_at_the_fermi_level_percent": {"Cu 3d": 20, "Ag 4d": 2, "the rest": 78}, "states_at_the_fermi_level_per_eV_per_atom_of_its_element": {"Cu 3d": 0.095, "Ag 4d": 0.038}}, "structure": {"cell": {"a": 6.901}, "sites": [["Mg", "4a", 0, 0, 0], ["Cu", "16e", 0.625, 0.625, 0.625], ["Ag", "4c", 0.25, 0.25, 0.25]], "relaxed_in": "r²SCAN", "starting_structure": "a calculated one from the Alexandria database"}, "ground_state": {"method": "r²SCAN", "program": "our DFT code", "energy_above_hull_meV_per_atom": 14, "magnetic_order": "none"}, "notes_on_the_results": {"notes": ["Within 1.5 eV of the Fermi level the density of states, per eV and atom and averaged over about 0.1 eV, is highest (0.73) at the lower end of that range. Within 1.5 eV of the Fermi level it is lowest (0.21) at the upper end of that range.", "The rest of the states lies in shells that aren't named, such as most elements' outer s, or in no orbital, as between the atoms. At the Fermi level it is so large that the named shells are a poor description. Most metals' empty p shells aren't projected on, so their neighbours' counts and shares take in part of that weight."]}, "run_times": {"this_property": ["Our DFT code, r²SCAN single point with density of states (6 atoms, 9×9×9 k-mesh, 17×17×17 k-mesh for the density of states): 50 s on 4 vCPUs (Intel Xeon)."]}}